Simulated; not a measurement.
{"formula": "TlAgSe2", "space_group": "P6_3/mcm", "property": "the band gap in the modified Becke–Johnson potential, a semilocal stand-in for a hybrid", "method": {"name": "the mBJ potential, starting from the crystal as relaxed in r²SCAN+rVV10", "program": "VASP 6.6.1", "run_in": "mBJ", "in_general": "Tran and Blaha's potential (2009) is made for gaps. It is self-consistent on the ground state's structure and magnetic order, without spin–orbit coupling. In our tests against measured gaps, it erred by 0.2 eV without bias for 29 common s–p semiconductors, where r²SCAN was 0.55 too low. mBJ averaged 0.7 too low for wide-gap insulators, 0.4 for empty d shells and 1.3 for copper(I). Open d shells can be far off. VASP gives the potential and its levels, and our own scripts find the band edges.", "caveats": ["The authors of mBJ fitted its two parameters to the measured band gaps of 23 solids, and this crystal may have been among them."]}, "caution": "Some of these results are doubtful; see the notes after them.", "values": {"band_gap_in_mBJ_in_eV": 0, "excess_of_the_least_direct_gap_over_the_band_gap_in_mBJ_in_eV": null}, "structure": {"cell": {"a": 10.158, "c": 7.409}, "sites": [["Tl", "2a", 0, 0, 0.25], ["Tl", "4c", "1/3", "2/3", 0.25], ["Ag", "6g", 0.2939, 0, 0.25], ["Se", "12i", 0.2034, 0.4068, 0]], "relaxed_in": "r²SCAN+rVV10", "starting_structure": "a measured one from the Crystallography Open Database"}, "notes_on_the_results": {"notes": ["Band gap in mBJ, by VASP, on the structure that r²SCAN+rVV10 gave: none, as the valence and conduction bands overlap, by at least 0.11 eV. It was run without spin, as the ground state has no moments, so a gap that needs moments, as a Mott insulator's does, would be missed.", "The potential's strength c, which follows from the cell's mean of |∇ρ|/ρ, is 1.26. Becke and Johnson's own potential has c = 1.", "Band gap in r²SCAN+rVV10 itself, by our DFT code in the ground state: none, as the valence and conduction bands overlap, by at least 0.09 eV."], "on_the_method": {"caveats": ["This structure dates from 1965 and is probably wrong: it has flat rings of six Se, and most of its Tl has no bond to Se."]}}, "run_times": {"this_calculation": ["VASP, mBJ ground state and band-edge search (24 atoms, 45 k-points): 32 min on 16 vCPUs (AMD EPYC)."]}}